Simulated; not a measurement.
{"formula": "PbMgSn2Br8", "space_group": "P2/m", "property": "refractive index and optical absorption", "method": {"name": "r²SCAN+rVV10 by independent particles, moved to HSE06's gap, without excitons, local fields, phonons or spin–orbit coupling", "program": "dft", "known_error": "In our tests on 54 crystals with direct gaps over 1.2 eV, it missed the refractive index measured below the gap by 3% on average, while Abbe numbers were about a quarter too high, and absorption near the edge was often only half the measured."}, "notes": ["If p, d or f levels of Pb form a band edge, spin–orbit coupling mixes them, which can brighten a weak or forbidden transition, though not one that parity forbids, and can shrink the spread between polarisations.", "The onsets share the error of HSE06's gap. In our tests on ten halides of Tl or Pb, HSE06 without spin–orbit coupling missed the measured gap by 0.3 eV on average, either way.", "In our tests on five halides of Tl or Pb, HSE06's gap with the coupling was 0.4 to 1.0 eV narrower than the measured one.", "Coordinates of k are in the reciprocal axes of the conventional cell.", "The remaining notes are on the crystal's structure and ground state.", "Without spin–orbit coupling, the gap in r²SCAN+rVV10 of a halide of Tl or Pb is typically about 10% too narrow.", "With spin–orbit coupling a gap in r²SCAN+rVV10 is usually too narrow, so it needn't be nearer the real one than the gap without."], "caution": "Some of these results are doubtful; see the notes after them.", "values": {"refractive_index_at_long_wavelengths": 2.22, "electronic_permittivity": 4.91, "refractive_index_at_589_nm": 2.36, "refractive_index_at_589_nm_by_polarisation": {"at 5° from a": 2.35, "nearly perpendicular to the ab plane": 2.35, "along b": 2.37}, "birefringence_at_long_wavelengths": 0.029, "birefringence_at_589_nm": 0.015, "abbe_number": 11, "onset_of_direct_absorption_at_1_per_μm_eV": 3.22, "onset_above_band_gap_eV": 0.17, "onset_of_direct_absorption_at_10_per_μm_eV": 3.48, "direct_absorption_at_589_nm_per_μm": 0, "efficiency_of_an_ideal_solar_cell_0.5_μm_thick_by_direct_absorption_percent": 2.6}, "structure": {"cell": {"a": 6.567, "b": 8.587, "c": 6.935, "beta": 90.47}, "sites": [["Pb", "1a", 0, 0, 0], ["Mg", "1b", 0, 0.5, 0], ["Sn", "2l", 0.5, 0.2627, 0.5], ["Br", "2m", 0.2533, 0, 0.6421], ["Br", "2n", 0.2255, 0.5, 0.673], ["Br", "4o", 0.2415, 0.2759, 0.1446]], "relaxed_in": "r²SCAN+rVV10", "starting_structure": "a calculated one from the Alexandria database"}, "ground_state": {"method": "r²SCAN+rVV10", "program": "dft", "energy_above_hull_meV_per_atom": 64, "magnetic_order": "none"}, "notes_on_the_results": {"notes": ["Every transition is moved up by 0.40 eV, which makes the least direct gap 3.20 eV, as in HSE06. The band gap in HSE06 is 3.04 eV, and without phonons nothing is absorbed between the two.", "The transition across r²SCAN+rVV10's least direct gap, at a point near k = (0.23, 0.48, 0.18), is weak: its Kane energy 2|p|²/m is 0.18 eV, as a mean over polarisations. The first transition at that point whose mean Kane energy is 1 eV or more lies 0.06 eV higher.", "Some polarisation reaches 1 per μm at 3.21 eV, and at 3.46 eV all of them do, a spread of 0.26 eV. The first polarisation lies at 29° from c and the last at 27° from a, 88° apart.", "Up to 10 eV, the mean ε₂, smoothed by 0.1 eV, has a peak of 9.3 at 5.3 eV.", "Sunlight (AM1.5G) offers 1.6 mA/cm² above the band gap of 3.04 eV, of which a film 500 nm thick on a mirror, with no reflection at its front, absorbs 1.0 by direct transitions. With only the radiative loss of a perfect absorber with that gap, a film's efficiency would be 2.6%.", "Spin–orbit coupling, which is left out, narrows the least direct gap by 0.48 eV, and may move the onsets by as much. The Abbe number would be lower, with the edge so near to blue light. A solar cell's efficiency could be far from this one."]}, "run_times": {"this_property": ["HSE06 single point with band energies (12 atoms, 36 k-points, bands at 8 k-points): 39 s on 16 vCPUs (Intel Xeon).", "r²SCAN+rVV10 single point with independent-particle optics (12 atoms, 48 k-points, 24-point k-mesh for the optics, 122 bands, k·p interpolation between the k-points): 50 s on 4 vCPUs (AMD EPYC).", "r²SCAN+rVV10 single point with independent-particle optics (12 atoms, 48 k-points, 1 k-point for the optics, 28 empty bands): 22 s on 4 vCPUs (AMD EPYC).", "Together these used 15 vCPU-minutes."]}}